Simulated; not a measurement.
{"formula": "VIr3", "space_group": "Pmmn", "property": "relaxed structure and formation energy", "method": {"name": "r²SCAN", "program": "dft", "known_error": "On alloys and other crystals with few anions or none in our tests, it missed measured formation enthalpies by 0.05 eV per atom and volumes by 1.5% on average. Its competing phases and elements may have used any of our builds. Put on one zero, their energies agreed within 0.13 meV per atom in nine of ten, but about one magnetic run in fifty ended in another state."}, "notes": ["A learned potential took the relaxation's first steps, and DFT finished it. No distortion of lower symmetry was looked for, except any that an order of spins or orbitals brings, so the crystal may be unstable against one.", "The values with spin–orbit coupling rest on a further run, with no atom moved. All the others leave it out.", "The hull is built from a list of measured and predicted phases of these elements, in the same method. Most of those were relaxed by a learned potential and then loosely by DFT, which in a few left the potential's cell as it was.", "In our tests the cohesive energies of 22 transition metals missed by 0.4 eV per atom on average, and a compound carries its elements' errors in proportion.", "The states at the Fermi level are averaged over about 0.1 eV.", "A label such as Ir1 counts that element's sites, in the structure's order.", "The formation energy is relative to bcc V and fcc Ir."], "caution": "Some of these results are doubtful; see the notes after them.", "values": {"formation_energy_eV_per_atom": -0.497, "energy_above_hull_meV_per_atom": 57, "cohesive_energy_eV_per_atom": 7.01, "band_gap_eV": 0.0, "states_at_fermi_level_per_eV_per_atom": 0.58, "unenhanced_sommerfeld_coefficient_mJ_per_K2_per_mol_of_atoms": 1.37, "density_g_per_cm3": 18.88, "volume_Å3_per_atom": 13.8, "magnetic_order": "none", "formation_energy_with_spin_orbit_eV_per_atom": -0.498, "band_gap_with_spin_orbit_eV": 0.0, "states_at_fermi_level_with_spin_orbit_per_eV_per_atom": 0.58, "dimensions_of_bonding": 3, "is_polar": false, "nearest_neighbours_Å": {"Ir–Ir": 2.66, "V–Ir": 2.66}, "neighbours": {"V": "12 Ir at 2.66 to 2.73 Å [anticuboctahedron]", "Ir1": "8 Ir (4 at 2.66, 2 at 2.70 and 2 at 2.75 Å) and 4 V (2 at 2.67 and 2 at 2.71 Å) [anticuboctahedron]", "Ir2": "8 Ir at 2.66 to 2.75 Å and 4 V (2 at 2.66, 1 at 2.70 and 1 at 2.73 Å) [anticuboctahedron]"}, "shortest_distances_of_other_pairs_Å": {"V–V": 3.81}, "lowest_mixture_of_other_formulas": [{"formula": "V3Ir7", "space_group": "C2/m", "share_of_atoms": 0.625, "formation_energy_eV_per_atom": -0.517, "structure_is_from": "Alexandria"}, {"formula": "VIr5", "space_group": "Cmmm", "share_of_atoms": 0.375, "formation_energy_eV_per_atom": -0.355, "structure_is_from": "Alexandria"}], "energy_above_that_mixture_meV_per_atom": -41}, "measured": ["Measured on VIr3 (Pm-3m): volume 13.83 Å³/atom (diffraction).", "Measured on VIr3 (Pm-3m): volume 13.85 Å³/atom (diffraction)."], "structure": {"origin_choice": 2, "cell": {"a": 4.317, "b": 5.429, "c": 4.712}, "sites": [["V", "2a", 0.25, 0.25, 0.1669], ["Ir", "2b", 0.25, 0.75, 0.1649], ["Ir", "4e", 0.25, 0.001, 0.6714]], "relaxed_in": "r²SCAN", "before_relaxation": {"source": "a calculated one from the Alexandria database", "space_group": "Pmmn", "origin_choice": 2, "cell": {"a": 4.35, "b": 5.467, "c": 4.749}, "sites": [["V", "2a", 0.25, 0.25, 0.1668], ["Ir", "2b", 0.25, 0.75, 0.1647], ["Ir", "4e", 0.25, 0.0011, 0.6707]]}}, "notes_on_the_results": {"notes": ["The crystal lies 57 meV per atom above another structure of this formula, one from the Materials Project in space group P6_3/mmc. That structure has a formation energy of −0.554 eV per atom and 13.8 Å³ per atom, and is listed with 8 atoms in its primitive cell. On its own mesh of k-points, that structure's gap is zero in r²SCAN.", "Another structure of this formula, a measured one (COD 1538096) in space group Pm-3m, lies 38 meV per atom below the crystal.", "No lower state came from starting with parallel or opposed spins."]}, "run_times": {"relaxation_and_ground_state": ["The learned potential PET-OMat, first guess at the structure, which DFT may not use (8 atoms): 11 s on 4 vCPUs (AMD EPYC).", "r²SCAN single point, 9 runs (8 atoms): from 12 s (300 k-points, light settings) to 39 s (300 k-points, spin-polarised, light settings) on 4 vCPUs (Intel Xeon), summing to 3.4 min.", "r²SCAN single point, 4 runs (16 atoms, spin-polarised, light settings): from 13 s (150 k-points) to 23 s (192 k-points) on 16 vCPUs (Intel Xeon), summing to 70 s.", "r²SCAN relaxation, 2 runs (8 atoms): 5 s (320 k-points, 5 steps) and 11 s (784 k-points, 4 steps) on 16 vCPUs (Intel Xeon).", "r²SCAN single point with band energies (8 atoms, 420 k-points, bands at 320 k-points): 12 s on 16 vCPUs (Intel Xeon).", "r²SCAN single point with density of states (8 atoms, 216 k-points, 1,728-point k-mesh for the density of states): 11 s on 16 vCPUs (Intel Xeon).", "r²SCAN+SOC single point with density of states (8 atoms, 216 k-points, 1,728-point k-mesh for the density of states): 36 s on 16 vCPUs (Intel Xeon).", "Together these used 53 vCPU-minutes."]}}